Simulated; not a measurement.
{"formula": "Mg2Co3Si", "space_group": "R-3m", "property": "magnetic ground state among collinear orders", "method": {"name": "r²SCAN", "program": "dft", "known_error": "On metals of V to Ni other than oxides and halides in our tests, it told rightly whether a magnet has a net moment or is an antiferromagnet in 82 of 96, made strong magnets' net moments 14% too large on average, and gave moments to 13 of 22 that have no magnetic order. Its competing phases and elements may have used any of our builds. Put on one zero, their energies agreed within 0.13 meV per atom in nine of ten, but about one magnetic run in fifty ended in another state."}, "notes": ["The moments are spins alone, and a site's is that within a sphere whose radius is about 0.4 of its atom's shortest bond.", "Plain r²SCAN's moments in the antiferromagnetic metals that we tested were about right where the measured ones are large, but 1 to 2 μB too high where those are about 2 μB or less. Plain r²SCAN also gives moments, small or large, to many metals that have no magnetic order."], "caution": "Some of these results are doubtful; see the notes after them.", "values": {"magnetic_order": "antiferromagnetic", "kind_of_order_is_decided_in_this_method": false, "net_moment_μB_per_formula_unit": 0.0, "site_moments_μB": {"Co": [1.58, -1.58]}, "list_of_orders": [{"order": "parallel spins", "energy_meV_per_magnetic_atom": 0}, {"order": "the ground state's order (spins opposed in none of the Co–Co pairs at 2.44 Å and all at 4.10 Å)", "energy_meV_per_magnetic_atom": 0.6}, {"order": "spins opposed in 1/3 of the Co–Co pairs at 2.44 Å and 2/3 at 4.10 Å", "energy_meV_per_magnetic_atom": 89}, {"order": "spins opposed in 1/3 of the Co–Co pairs at 2.44 Å and 1/3 at 4.10 Å", "energy_meV_per_magnetic_atom": 103}]}, "structure": {"cell": {"a": 4.882, "c": 11.549}, "sites": [["Mg", "6c", 0, 0, 0.3775], ["Co", "9d", 0.5, 0, 0.5], ["Si", "3a", 0, 0, 0]], "relaxed_in": "r²SCAN", "starting_structure": "a calculated one, made by putting other elements into a structure from the Materials Project or the Crystallography Open Database and relaxing it with the learned potential PET-OMat"}, "ground_state": {"method": "r²SCAN", "program": "dft", "energy_above_hull_meV_per_atom": 0}, "notes_on_the_results": {"notes": ["By their coarse meshes of k-points, the list's energies can be several meV off.", "The magnetic order is undecided, since the lowest states are too close to rank with confidence. One of them has a net moment of 4.0 μB per formula unit, and the values are for another. Spins are parallel out to 2.44 Å, and opposed in all of the Co–Co pairs at 4.10 Å and in none at 4.23 Å. The spins form alternating (001) layers, 3.8 Å apart.", "This is the lowest state found from nine collinear starts. The list's distances and energies, per Co, are from rougher runs with fewer k-points, on the structure relaxed from parallel spins. With the two compared states relaxed and with the full k-points, this state lies 1.4 meV per Co below parallel spins. The list leaves out further states, from +129 up."]}}